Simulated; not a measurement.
{"formula": "MnAl2O4", "space_group": "Fd-3m", "property": "relaxed structure and ground state", "method": {"name": "PBE+U (U = 3.9 eV on Mn)", "program": "dft", "in_general": "The crystal is relaxed with density functional theory in a plane-wave PAW code, using PBE+U, with spin. That is PBE, a GGA functional, with Dudarev's U of 2.4 eV on V, 2.8 eV on Cr, 3.9 eV on Mn, 3.5 eV on Fe, 3.32 eV on Co, 6.2 eV on Ni, 4.38 eV on Mo and 6.2 eV on W. DFT starts from a learned potential's guess (PET-MAD or PET-OMat) where that lies near the starting structure, and from the starting structure too where the guess goes far. A few collinear magnetic orders are tried wherever a moment survives, and the relaxation keeps the starting symmetry unless such an order, or an order of the orbitals, lowers it. All this is at 0 K, for perfectly ordered crystals, without zero-point energy, spin–orbit coupling or long-range dispersion forces. Each U acts on the metal's d orbitals, made orthogonal to its neighbours' orbitals. The values are those that Wang et al. use (2021, Sci. Rep. 11, 15496), but we refitted V's, Cr's and Fe's to measured enthalpies, since theirs act on other orbitals and are too strong on these. With a U the d electrons can settle in several states, so the DFT code searches for the lowest within the cell. Where its orbitals have less symmetry than the crystal, the atoms are free to follow.", "caveats": ["The reference energies of O₂, F₂, Cl₂ and each metal with a U, and most values of U, were fitted to measured formation enthalpies, which may have included this crystal's."]}, "values": {"volume_Å3_per_atom": 10.22, "density_g_per_cm3": 4.01, "formation_energy_eV_per_atom": -2.969, "band_gap_eV": 3.28, "least_direct_gap_eV": 3.28, "magnetic_order": "antiferromagnetic", "net_spin_moment_μB_per_formula_unit": 0.0, "largest_atomic_spin_moment_μB": 4.03}, "structure": {"origin_choice": 2, "cell": {"a": 8.302}, "sites": [["Mn", "8a", 0.125, 0.125, 0.125], ["Al", "16d", 0.5, 0.5, 0.5], ["O", "32e", 0.2666, 0.2666, 0.2666]], "relaxed_in": "PBE+U (U = 3.9 eV on Mn)", "starting_structure": "a calculated one from the Materials Project", "before_relaxation": {"space_group": "Fd-3m", "origin_choice": 2, "cell": {"a": 8.187}, "sites": [["Mn", "8a", 0.125, 0.125, 0.125], ["Al", "16d", 0.5, 0.5, 0.5], ["O", "32e", 0.2664, 0.2664, 0.2664]]}}, "notes_on_the_results": {"notes": ["Relaxed MnAl₂O₄: space group Fd-3m, 14 atoms in the primitive cell, 10.22 Å³ per atom, 4.01 g/cm³", "Neighbours: Mn has 4 O at 2.04 Å [MnO₄ tetrahedron]. Al has 6 O at 1.95 Å [AlO₆ octahedron, angles 82 to 98°]. O has 3 Al at 1.95 Å and 1 Mn at 2.04 Å. The shortest Al–Al distance is 2.94 Å, Mn–Al 3.44 Å and Mn–Mn 3.60 Å.", "Formation energy: −2.969 eV per atom, from Mn's fitted energy, fcc Al (space group Fm-3m) and O₂'s fitted energy.", "Magnetism: antiferromagnetic, with no net moment. Spins are opposed in all of the Mn–Mn pairs at 3.60 Å. The spins form alternating (100) layers, 2.1 Å apart. The moments within atomic spheres, whose radii are about 0.4 of each atom's shortest bond and so grow with it, are Mn ±4.03 μB.", "This is the lowest state found from five collinear starts. On the structure relaxed from parallel spins, rougher runs with fewer k-points give the states these energies in meV per Mn, by the share of Mn–Mn pairs that are opposed: this order (all at 3.60 Å), −23; 3/4 at 3.60 Å, −18.1; half at 3.60 Å, −12.7; 1/4 at 3.60 Å, −6.8; parallel, 0. With the full k-points, and relaxed only where that promised a gain, this state lies 23 meV per Mn below parallel spins. This order promised next to none, so its structure is the one to which the parallel start relaxed.", "Occupations of the d shells' natural orbitals, out of 1 for each spin, with U = 3.9 eV on Mn: Mn, majority 1.00 × 2, 0.99 × 3 and minority 0.07 × 3, 0.03 × 2.", "Band gap (PBE+U): 3.28 eV, direct, at Γ."]}, "run_times": {"this_calculation": ["PBE+U single point, 8 runs (spin-polarised): from 4 s (14 atoms, 4×4×4 k-mesh) to 7 s (14 atoms, 7×7×7 k-mesh) on 4 vCPUs (AMD EPYC), summing to 43 s.", "PBE+U relaxation (14 atoms, 4×4×4 k-mesh, spin-polarised, 5 steps): 6 s on 4 vCPUs (AMD EPYC).", "PBE+U single point with band energies, 2 runs (14 atoms, 7×7×7 k-mesh, spin-polarised): 9 s (bands at 2 k-points) and 11 s (bands at 32 k-points) on 4 vCPUs (AMD EPYC).", "Together these used 4.6 vCPU-minutes."]}}